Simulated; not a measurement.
{"formula": "SrYb4Si5O17", "space_group": "P2_1/m", "property": "magnetic ground state among collinear orders", "method": {"name": "r²SCAN", "program": "dft", "known_error": "On compounds of Ce, Yb and the actinides in our tests, it told rightly whether a magnet has a net moment or is an antiferromagnet in 29 of 41, and gave moments to 30 of 43 that have no magnetic order. Its competing phases and elements may have used any of our builds. Put on one zero, their energies agreed within 0.13 meV per atom in nine of ten, but about one magnetic run in fifty ended in another state."}, "notes": ["The moments are spins alone, and a site's is that within a sphere whose radius is about 0.4 of its atom's shortest bond.", "A label such as Yb1 counts that element's sites, in the structure's order.", "The values with spin–orbit coupling rest on a further run, with no atom moved and the spins started along c. All the others leave it out.", "r²SCAN binds trivalent Yb too weakly, by about 0.6 eV for each Yb atom beyond its usual error, and divalent YbCl₂ by 0.4, in our tests against measurement. It also puts Yb's filled 4f levels too high, which narrows the gap of a compound of divalent Yb or closes it.", "Beside the open 4f shell of trivalent Ce, Eu or Yb, the gap in r²SCAN usually opens at the 4f levels, and was 4 to 8 times too narrow in our tests on five oxides.", "With spin–orbit coupling a gap in r²SCAN is usually too narrow, so it needn't be nearer the real one than the gap without."], "caution": "Some of these results are doubtful; see the notes after them.", "values": {"magnetic_order": "antiferromagnetic", "kind_of_order_is_decided_in_this_method": false, "net_moment_μB_per_formula_unit": 0.0, "site_moments_μB": {"Yb1": [0.95, -0.95], "Yb2": [0.94, -0.94]}, "with_spin_orbit": {"sizes_of_spin_moments_μB": {"Yb": 0.87}}, "without_it_on_the_same_k_points": {"sizes_of_spin_moments_μB": {"Yb": 0.95}}, "list_of_orders": [{"order": "spins opposed in all of the Yb1–Yb1 pairs at 3.40 Å, none of the Yb2–Yb2 pairs at 3.56 Å, none of the Yb1–Yb1 pairs at 3.57 Å and none of the Yb1–Yb2 pairs at 4.73 Å", "energy_meV_per_magnetic_atom": -0.3}, {"order": "spins opposed in all of the Yb1–Yb1 pairs at 3.40 Å, none of the Yb2–Yb2 pairs at 3.56 Å, all of the Yb1–Yb1 pairs at 3.57 Å and none of the Yb1–Yb2 pairs at 4.73 Å", "energy_meV_per_magnetic_atom": -0.3}, {"order": "spins opposed in all of the Yb1–Yb1 pairs at 3.40 Å, none of the Yb2–Yb2 pairs at 3.56 Å, none of the Yb1–Yb1 pairs at 3.57 Å and all of the Yb1–Yb2 pairs at 4.73 Å", "energy_meV_per_magnetic_atom": -0.2}, {"order": "the ground state's order (spins opposed in all of the Yb1–Yb1 pairs at 3.40 Å, none of the Yb2–Yb2 pairs at 3.56 Å, all of the Yb1–Yb1 pairs at 3.57 Å and all of the Yb1–Yb2 pairs at 4.73 Å)", "energy_meV_per_magnetic_atom": -0.2}, {"order": "parallel spins", "energy_meV_per_magnetic_atom": 0}]}, "structure": {"cell": {"a": 5.475, "b": 19.483, "c": 6.79, "beta": 106.48}, "sites": [["Sr", "2e", 0.2476, 0.25, 0.2725], ["Yb", "4f", 0.3009, 0.0398, 0.615], ["Yb", "4f", 0.35, 0.6587, 0.0259], ["Si", "2e", 0.0686, 0.25, 0.7669], ["Si", "4f", 0.1981, 0.0619, 0.0956], ["Si", "4f", 0.2301, 0.6354, 0.5034], ["O", "2a", 0, 0, 0], ["O", "2e", 0.3602, 0.25, 0.9129], ["O", "2e", 0.8694, 0.25, 0.9045], ["O", "4f", 0.0238, 0.1832, 0.6141], ["O", "4f", 0.0461, 0.131, 0.1177], ["O", "4f", 0.1027, 0.5621, 0.5297], ["O", "4f", 0.3701, 0.0744, 0.937], ["O", "4f", 0.3779, 0.034, 0.3143], ["O", "4f", 0.3768, 0.6734, 0.7142], ["O", "4f", 0.4137, 0.6291, 0.3521]], "relaxed_in": "r²SCAN", "starting_structure": "a calculated one from the Materials Project"}, "ground_state": {"method": "r²SCAN", "program": "dft", "energy_above_hull_meV_per_atom": 1}, "notes_on_the_results": {"notes": ["By their coarse meshes of k-points, the list's energies can be several meV off.", "The lowest orders that were compared lie within 1 meV per magnetic atom of each other, so in this method the crystal would order only below about 10 K, if at all, unless other pairs of spins couple more strongly.", "The magnetic order is undecided, since the lowest states are too close to rank with confidence. One of them has a net moment of 1.0 μB per formula unit, and the values are for another. Spins are opposed in all of the Yb1–Yb1 pairs at 3.40 Å and in none of the Yb1–Yb2 pairs at 3.51 Å. The spins form alternating (1 0 −1) layers, 1.7 to 3.1 Å apart.", "This is the lowest state found from 56 collinear starts. The list's distances and energies, per Yb, are from rougher runs with fewer k-points, on the structure relaxed from parallel spins. With the full k-points, and relaxed only where that promised a gain, this state lies 0.2 meV per Yb below parallel spins. Relaxing this order promised next to no gain, so its structure is the one to which the parallel start relaxed. In the rougher runs, an opposed order at +0.3 meV per Yb has a gap in r²SCAN that is 0.14 eV wider than parallel spins'. The list leaves out further states, from −0.2 up.", "The ground state's band edges weren't searched for again with spin–orbit coupling, so its gap with that may be too wide."]}}